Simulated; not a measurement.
{"formula": "Ba2Ge", "space_group": "Pnma", "property": "lattice thermal conductivity", "of": {"temperature_K": 600}, "method": {"name": "the phonons' Boltzmann equation with three-phonon, four-phonon and isotope scattering, and wave-like tunnelling between branches, on forces from r²SCAN", "program": "The DFT code, phono3py 4.13 and FourPhonon 1.3, with our own scripts for the force constants", "known_error": "In our test of r²SCAN near 300 K on 7 crystals with such strongly damped phonons, it was typically a factor of 1.4 from the measured value, and mostly too low."}, "notes": ["The conductivity is a mean over directions, for the perfect lattice as it is at 0 K, whether or not that survives to this temperature.", "The force constants were fitted to the forces in 118 randomly displaced supercells, without the long-range forces of Born charges, for which the crystal's gap in r²SCAN is too narrow.", "The strongest bonds set the cubic forces' share, which says little of a loosely held atom.", "The carriers' medians are weighted by the heat that each mode carries, and that of the free path needn't be the product of the other two. These medians follow whichever modes still carry the heat, so more scattering can raise them.", "Branches are counted from the lowest at each wavevector.", "The phonons' mesh has 637 wavevectors, and a listed mode's share of the heat is that of all its equivalent wavevectors together. The modes nearest Γ also stand for the longer waves that the mesh misses, so their shares, and those of the lowest frequencies, depend on the mesh. The four-phonon rates are sampled at random, so the lifetime and share of a mode that is scattered mostly that way can be far off.", "Tunnelling between branches is in the conductivity, and is left out of the shares of the heat and of the medians.", "The grains' walls are taken to scatter every phonon. The values by axis within one grain have the bulk crystal's tunnelling.", "An element's sites are numbered in the order in which the structure lists them.", "Wavevectors q are in the reciprocal axes of the conventional cell."], "caution": "Some of these results are doubtful; see the notes after them.", "values": {"conductivity_W_per_m_K": 0.47, "conductivity_by_axis_W_per_m_K": {"a": 0.46, "b": 0.46, "c": 0.48}, "isotopically_pure_conductivity_W_per_m_K": 0.47, "conductivity_in_100_nm_grains_W_per_m_K": 0.42, "conductivity_by_axis_within_one_100_nm_grain_W_per_m_K": {"a": 0.42, "b": 0.42, "c": 0.43}, "frequency_below_which_heat_is_carried_in_100_nm_grains_cm-1": {"50%": 29, "90%": 87}, "percent_of_heat_by_the_lowest_three_branches_in_100_nm_grains": 55, "lattice_thermal_diffusivity_mm2_per_s": 0.44, "isochoric_heat_capacity_MJ_per_m3_K": 1.06, "heat_carriers": {"median_free_path_nm": 5.9, "median_speed_km_per_s": 1.3, "median_lifetime_ps": 4.3, "percent_of_heat_capacity_that_carries_half_the_heat": 1.2}, "frequency_below_which_heat_is_carried_cm-1": {"50%": 25, "90%": 85}, "percent_of_heat_by_frequency_cm-1": {"0 to 10": 7, "10 to 20": 30, "20 to 30": 20, "30 to 40": 10, "40 to 50": 5, "50 to 60": 5, "60 to 70": 6, "70 to 80": 5, "80 to 90": 5, "90 to 100": 3, "over 100": 4}, "percent_of_heat_by_branch": {"1": 18, "2": 22, "3": 21, "4": 4, "5": 4, "6": 2, "7 to 36": 29}, "modes_that_carry_the_most_heat": [{"branch": 3, "at": "q = (0, 0, 1/7)", "equivalent_wavevectors": 2, "frequency_cm-1": 14, "speed_km_per_s": 2.9, "lifetime_ps": 26, "percent_of_heat": 3.1}, {"branch": 3, "at": "q = (1/7, 0, 1/7)", "equivalent_wavevectors": 4, "frequency_cm-1": 21, "speed_km_per_s": 2.7, "lifetime_ps": 12, "percent_of_heat": 2.5}, {"branch": 3, "at": "q = (0, 1/13, 0)", "equivalent_wavevectors": 2, "frequency_cm-1": 13, "speed_km_per_s": 2.7, "lifetime_ps": 22, "percent_of_heat": 2.3}, {"branch": 3, "at": "q = (1/7, 1/13, 1/7)", "equivalent_wavevectors": 8, "frequency_cm-1": 24, "speed_km_per_s": 2.6, "lifetime_ps": 6.3, "percent_of_heat": 2.1}, {"branch": 2, "at": "q = (0, 0, 1/7)", "equivalent_wavevectors": 2, "frequency_cm-1": 8, "speed_km_per_s": 1.6, "lifetime_ps": 46, "percent_of_heat": 1.8}, {"branch": 3, "at": "q = (0, 1/13, 1/7)", "equivalent_wavevectors": 4, "frequency_cm-1": 18, "speed_km_per_s": 2.6, "lifetime_ps": 10, "percent_of_heat": 1.8}, {"branch": 1, "at": "q = (1/7, 0, 0)", "equivalent_wavevectors": 2, "frequency_cm-1": 9, "speed_km_per_s": 1.6, "lifetime_ps": 37, "percent_of_heat": 1.7}, {"branch": 2, "at": "q = (1/7, 0, 0)", "equivalent_wavevectors": 2, "frequency_cm-1": 11, "speed_km_per_s": 1.9, "lifetime_ps": 26, "percent_of_heat": 1.6}], "heat_capacity_weighted_anharmonic_linewidth_percent_of_frequency": 7.4, "cubic_forces_at_classical_thermal_displacements_percent_of_harmonic": 30, "four_phonon_percent_of_heat_carrying_phonons_scattering": 17, "tunnelling_percent_of_conductivity": 32}, "structure": {"cell": {"a": 8.485, "b": 5.443, "c": 10.143}, "sites": [["Ba", "4c", 0.0173, 0.25, 0.1716], ["Ba", "4c", 0.1466, 0.25, 0.5846], ["Ge", "4c", 0.2491, 0.25, 0.9017]], "relaxed_in": "r²SCAN", "starting_structure": "a measured one from the Crystallography Open Database"}, "ground_state": {"method": "r²SCAN", "program": "dft", "energy_above_hull_meV_per_atom": 0, "magnetic_order": "none"}, "notes_on_the_results": {"notes": ["The conductivity would be 15% higher without four-phonon scattering, and unchanged in the relaxation-time approximation.", "Our own correction for the longest sound waves, which phono3py's mesh samples poorly, gives 9% of the conductivity.", "Tunnelling isn't calculated again for the mean values without four-phonon scattering, with one isotope of each element and in grains, but is held at 0.15 W/(m K).", "By the fitted force constants, the lowest optical mode at Γ is 35 cm⁻¹, moving the atoms mostly along b, with 82% of its kinetic energy on Ba (71% on Ba1 and 11% on Ba2) and 18% on Ge; and the lowest mode of the waves that double the cell, at q = (0, 0, 1/2), is 21 cm⁻¹, moving the atoms mostly along b, with 83% of its kinetic energy on Ba (53% on Ba1 and 29% on Ba2) and 17% on Ge. Under 40 cm⁻¹ the fit can be off by tens of cm⁻¹, and can hide a weak instability.", "At 600 K its phonons are strongly damped. Heat then also shifts their frequencies, which is left out, and can change the value by a third or more.", "A separate calculation of its harmonic spectrum, by frozen waves, found no imaginary mode at its own wavevectors.", "The remaining notes are on the crystal's structure and ground state.", "In r²SCAN, a gap as narrow as this crystal's is often half the real one, or less."]}, "run_times": {"this_property": ["Drawing of randomly displaced supercells: 1 s on 4 vCPUs (AMD EPYC).", "r²SCAN single point, 122 runs: from 18 s (36 atoms, 18 k-points) to 2.3 min (60 atoms, 32 k-points) on 16 vCPUs (AMD EPYC), summing to 1.7 h.", "phono3py and FourPhonon, phonon Boltzmann transport with three-phonon scattering and randomly sampled four-phonon processes, after a fit of force constants to given forces (12 atoms, 637 three-phonon q-points): 2.3 min on 16 vCPUs (AMD EPYC).", "Together these used 28 vCPU-hours."]}}